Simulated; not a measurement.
{"formula": "Bi2O2(SeO3)", "space_group": "Aem2", "property": "point defect", "of": {"defect": "Pb on Bi's site", "site": ["Bi", "4c", 0.379, 0.25, 0.4682]}, "method": {"name": "r²SCAN+rVV10 supercell at one k-point, searched from several starting structures in PBEsol, corrected for its size, and set against HSE06's band edges", "program": "VASP 6.6.1, with our DFT code for the band edges and the permittivity, and pydefect 0.10.1 for the correction", "known_error": "Twenty-four acceptors' levels were 0.26 eV from measured ones on average, and mostly too deep; formation energies were 0.5 eV off for Schottky and Frenkel pairs, nearly all in halides, and a like calculation of neutral oxygen vacancies was 0.8 eV off."}, "notes": ["Spin–orbit coupling is left out, and could move a level in the 6p shell of Pb by half an eV or more, though hardly one in its 6s shell.", "Only the nearest neighbours are listed, so longer bonds may be left out. In such a compound of Bi, HSE06's gap may be too wide as well as too narrow, and the levels' depths err with it. The edges' error also passes into the formation energies of charged states, and of those with a shallow or localised carrier.", "The remaining notes are on the crystal's structure and ground state.", "Without spin–orbit coupling, a wide gap in r²SCAN+rVV10 of an oxide of Bi is typically within about 10% of the measured edge of absorption.", "With spin–orbit coupling a gap in r²SCAN+rVV10 is usually too narrow, so it needn't be nearer the real one than the gap without."], "caution": "Some of these results are doubtful; see the notes after them.", "structure": {"cell": {"a": 11.324, "b": 16.244, "c": 5.475}, "sites": [["Bi", "4c", 0.1193, 0.25, 0], ["Bi", "4c", 0.379, 0.25, 0.4682], ["Bi", "8d", 0.1113, 0.0851, 0.4653], ["Se", "8d", 0.3599, 0.0852, 0.9533], ["O", "4a", 0, 0, 0.2499], ["O", "4c", 0.2045, 0.25, 0.3635], ["O", "8d", 0.0109, 0.1625, 0.1958], ["O", "8d", 0.2301, 0.0548, 0.0796], ["O", "8d", 0.3029, 0.1565, 0.7525], ["O", "8d", 0.4221, 0.1452, 0.1732]], "relaxed_in": "r²SCAN+rVV10", "starting_structure": "a measured one from the Crystallography Open Database"}, "values": {"host_band_gap_eV": 4.06, "stable_charges": [-1], "further_charges_may_be_stable": true, "transition_levels": [], "formation_energy_with_fermi_level_at_valence_band_top_eV": {"-1": 1.99}, "formation_energy_with_fermi_level_in_mid_gap_eV": -0.04, "growth_for_these_energies": {"favours_the_defect": "most", "chemical_potentials_from_elements_at_0_K_eV": {"Pb": -1.53, "Bi": -1.79}, "in_equilibrium_with": ["O₂ gas at 1000 K and 1 bar", "solid PbSeO₃ from the Materials Project", "solid Pb₃O₂(SeO₃) from the Materials Project"]}}, "ground_state": {"method": "r²SCAN+rVV10", "program": "our DFT code", "energy_above_hull_meV_per_atom": 0, "magnetic_order": "none"}, "notes_on_the_results": {"notes": ["Charges from +1 to −1 were calculated, in a supercell of 96 atoms whose images lie 11.3 Å apart. There, at one mean-value k-point, away from Γ, VASP relaxed nine defect structures with PBEsol, and then, with r²SCAN+rVV10, the best at each charge that the defect held. A relaxation stops, often at its first step in the second functional, once it is predicted to gain under 4 meV more in the first or 8 meV in the second, and that gain is counted. One that runs out of steps may have up to 50 meV left. The size correction (after Kumagai and Oba) uses a static permittivity taken as 14 to 117 by axis. In our DFT code's perturbation theory with r²SCAN a polar vibration is too near zero in frequency to fix the permittivity, and that vibration is taken as real and very soft. Of three sites it is on the one that is lowest at a charge of −1, by 0.18 and 0.18 eV in PBEsol. Its other charges were started only there, and on another site its levels may differ.", "Aligned by the mean electrostatic potential, HSE06's valence-band top lies 0.46 eV below r²SCAN+rVV10's, and its conduction-band bottom 0.30 eV above r²SCAN+rVV10's, whose gap is 3.30 eV with the supercell's settings. These values leave out spin–orbit coupling, which narrows the ground state's gap by 0.34 eV. Unless it is said below, a deep level stays put while those edges move, so its depth changes by that edge's shift.", "At a charge of −1, it has 5 O at 2.20 to 2.54 Å, where Bi had 5 O at 2.06 to 2.40 Å. At a charge of +1, it has 7 O at 2.08 to 2.48 Å, where Bi had 5 O at 2.06 to 2.40 Å.", "The following capture's numbers are only for information, and aren't settled, since the energy of one of its two charges isn't. At a charge of 0 the defect can capture an electron from the conduction-band bottom, which frees 3.26 eV. The atoms then move, by 4.2 amu^½ Å in mass-weighted distance, and give 0.96 eV to phonons, so the emission peaks at 2.30 eV. Of that relaxation, 0.32 eV is the correction for the cell's size, mostly for the ions' polarisation beyond it. The motion and its forces are only those within the cell. By the forces that set off that motion, the phonons' mean energy is 50 meV, and so the Huang–Rhys factor is 19. That makes the band 0.52 eV wide at half its height in the cold, and 0.60 eV at 300 K. The two states' parabolas cross 1.4 eV up, which is the classical barrier to capture without light. Any error in HSE06's gap passes into these energies. This capture is at the level (0/−1), 0.80 eV above the valence-band top and 3.26 eV below the conduction-band bottom. That isn't among the levels above, since the state at a charge of 0 misses being stable by 0.05 eV where it comes nearest. In that state the hole traps itself. 34% of its orbital is on one Pb, with 20% on one O nearby. The Pb's 5 bonds to O, of 2.20 to 2.54 Å, shorten by between 0.08 and 0.13 Å. Farther out, two O at 3.10 Å move most, by 0.34 Å.", "At a charge of +1, but for the move of the valence-band top to HSE06's, holes are bound hardly more deeply than in the perfect crystal, if at all, and may lie on the host. So that charge isn't counted. Whether a charge more positive than −1 is stable isn't known, since that turns on an energy that this method can't give.", "These numbers aren't settled, and are only for information. With the Fermi level at the valence-band top, the formation energy came out at 0.29 eV at a charge of +1 and 1.19 eV at 0. Counted from the valence-band top, the runs put the level (+1/−1) at 0.85 eV.", "O₂ is taken as no richer than at 1000 K and 1 bar, and all else is at 0 K. With the Fermi level less than 2.07 eV below the conduction-band bottom its energy is below zero, so it would form until it had pushed the Fermi level back.", "The remaining notes are on the crystal's structure and ground state.", "The ground state's band edges weren't searched for again with spin–orbit coupling, so its gap with that may be too wide."]}, "run_times": {"this_property": ["Our DFT code, r²SCAN single point, 2 runs (32 atoms): 33 s (24 k-points) and 1.7 min (96 k-points) on 4 vCPUs (Intel Xeon 6975P-C).", "Our DFT code, r²SCAN single point with band energies, 4 runs (32 atoms): from 38 s (24 k-points, bands at 15 k-points) to 1.9 min (24 k-points, bands at 50 k-points) on 4 vCPUs, summing to 4.9 min.", "Our DFT code, HSE06 single point with band energies (32 atoms, 12 k-points, bands at 3 k-points): 2.4 min on 16 vCPUs (AMD EPYC).", "Our DFT code, r²SCAN DFPT Γ-point phonons, permittivity and Born charges with their ground state (32 atoms, 24 k-points, further k-points of its own for the field's response): 2.2 min on 16 vCPUs (AMD EPYC).", "Our DFT code, r²SCAN DFPT Γ-point phonons with their ground state (32 atoms, 80 k-points): 7.8 min on 16 vCPUs (Intel Xeon).", "pydefect, finite-size charge corrections, 16 runs: 2 to 5 s each on 4 vCPUs (Intel Xeon), summing to 42 s.", "Its runs, timed or not, include those on the perfect crystal, and any on an element, but not those behind its hull of competing phases."]}}